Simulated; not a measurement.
{"formula": "AuSn4", "space_group": "Ccce", "property": "dilute substitutional solute", "of": {"solute": "Ni"}, "method": {"name": "r²SCAN supercell, relaxed in a fixed cell and corrected for its strain", "program": "dft", "known_error": "In pure non-magnetic metals, plain r²SCAN missed 22 measured heats of solution by 0.13 eV on average and up to 0.5, 32 changes of volume by 0.6 Å³ and up to 3.8, with transition metals' the worst, and 18 bindings with a vacancy by 0.07 eV and up to 0.2, and all three heats at saturation were 0.3 to 0.7 eV too high; no compound was checked."}, "notes": ["One atom of Ni took the place of one of Au or Sn in a supercell of 60 atoms that repeats every 11.9 Å, and the atoms were relaxed in the fixed cell. Each of two unlike sites was calculated.", "The values leave out spin–orbit coupling.", "The remaining notes are on the crystal's structure and ground state.", "r²SCAN puts grey tin, the reference for Sn, about 0.1 eV per atom too far below white tin, the metal (against the real difference in Mehl et al., arXiv:2010.07168). So a metal's formation energy can be about 0.1 eV too high for each Sn atom, as our fit to measured intermetallics also finds, with a wide scatter. That changes its energy above the hull only where elemental Sn is a competing phase."], "values": {"replaces": "Au", "heat_of_solution_from_its_element_eV": -0.42, "chemical_potential_of_the_replaced_atom_for_that_heat_from_its_element_eV": -0.29, "heat_of_solution_at_saturation_eV": 0.08, "change_of_volume_Å3_per_solute_atom": -12.2}, "structure": {"origin_choice": 2, "cell": {"a": 6.577, "b": 11.853, "c": 6.538}, "sites": [["Au", "4a", 0, 0.25, 0.25], ["Sn", "16i", 0.1647, 0.1194, 0.5852]], "relaxed_in": "r²SCAN", "starting_structure": "a measured one from the Crystallography Open Database"}, "ground_state": {"method": "r²SCAN", "program": "dft", "energy_above_hull_meV_per_atom": 85, "magnetic_order": "none"}, "notes_on_the_results": {"notes": ["Its heat of solution on Au is −0.42 eV, counted from ferromagnetic fcc Ni (space group Fm-3m), so dissolving it gives off heat. By these energies the host lies above a mixture of other phases, and so can't grow in equilibrium. The conditions that those would set stand in for its growth, with a chemical potential, counted from the element at 0 K, of −0.29 eV for Au. The heat would be 0.33 eV on Sn. At saturation the heat on Au is 0.08 eV, with chemical potentials, counted from the elements at 0 K, of −0.50 eV for Ni and −0.29 eV for Au, in equilibrium with elemental Sn, solid Au₂Sn₃ from our own calculations and solid NiAuSn₂ from the Materials Project. That heat depends on how stable solid Au₂Sn₃ really is, for which only a predicted structure was used. The higher the heat at saturation, the less dissolves. The host lies 85 meV per atom above its competing phases of other formulas, and is taken as level with them for the chemical potentials, which is a convention: setting them by the host and some of those phases could move a heat by many times that much.", "With the Ni on Au, relaxing moves the nearest atoms: 8 Sn by 0.17 Å inwards. The Ni stays on the site, and as nearest neighbours has 8 Sn at 2.72 Å. By the cell's stress and the host's bulk modulus, each atom of Ni would shrink the crystal by 12.2 Å³, or 48% of a mean atom's volume. For the fixed cell's strain, 0.01 eV has been taken off its energy there. The Ni has next to no moment.", "On Sn the Ni would change the volume by −2.4 Å³, ends 1.86 Å off the site, and has 6 Sn at 2.51 to 2.82 Å and 1 Au at 2.65 Å.", "No site between the atoms was calculated. Each cell was relaxed again after the Ni had been pushed 0.3 Å off its place, so that no symmetry could hold it. That gained no more than 0.02 eV. A lower form may still have been missed. Zero-point motion and the entropy of vibrations are left out.", "The remaining notes are on the crystal's structure and ground state.", "The crystal's relaxation began in space group Aea2 with 10 atoms in the primitive cell, and ended within 0.03 Å of the higher symmetry of space group Ccce."]}, "run_times": {"this_property": ["Choice of a supercell: 2 s on 16 vCPUs (Intel Xeon).", "r²SCAN single point, 7 runs: from 13 s (10 atoms, 750 k-points) to 6.5 min (60 atoms, 5×5×5 k-mesh) on 16 vCPUs (AMD EPYC), summing to 15 min.", "r²SCAN relaxation in a fixed cell, 10 runs (60 atoms, 16 k-points): from 64 s (4 steps) to 19 min (spin-polarised, 16 steps) on 16 vCPUs (AMD EPYC), summing to 58 min.", "Together these used 19 vCPU-hours.", "Its runs, timed or not, include those on the perfect crystal, but not any shared ones behind its elements' energies and its competing phases."]}}